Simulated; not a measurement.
{"formula": "GaAl3Sb4", "space_group": "P-43m", "property": "thermal expansion", "method": {"name": "the quasi-harmonic approximation to first order (Grüneisen's relation), by finite displacements in r²SCAN+rVV10", "program": "The DFT code for the forces and stresses, with our own scripts for the phonons and their sums", "known_error": "In our test of r²SCAN on 31 insulators without moments, mostly simple and all bonded in three dimensions, the mean coefficient near 300 K was typically 9% from the measured one, and nine in ten were within 20%."}, "notes": ["The phonons are frozen waves at 5 special wavevectors, in supercells of up to 32 atoms, with the crystal pulled and pushed by up to 0.8%.", "The modes and the stiffness are kept as at 0 K, so above 300 K a real crystal's coefficient usually rises further than these do.", "The full quasi-harmonic approximation, which lets the crystal soften as it swells and here, as a simplification, takes each frequency as a straight line in the strain, tends to overshoot in insulators.", "The listed modes are at the volume of 0 K, and their Grüneisen parameters are for pressure from all sides. A single mode's is less sure than a group's, above all at a low frequency.", "Left out are defects, melting and other changes of phase, and any anharmonicity beyond the modes' shift with strain.", "A mean coefficient is over the directions, and at one temperature unless a range is named. The bulk moduli are Reuss's bound. Those at 0 and 300 K are the static lattice's at those temperatures' volumes, so they have only the softening that comes from swelling. The modes are grouped by frequency, and their Grüneisen parameters are weighted by heat capacity. Those, the thermal pressures and any compliances are at the volume of 0 K with zero-point motion, and the mean coefficient is the thermal pressure over three times the modulus there.", "Wavevectors q are in the reciprocal axes of the conventional cell.", "The values leave out spin–orbit coupling.", "The remaining notes are on the crystal's structure and ground state.", "Without spin–orbit coupling, a narrow gap in r²SCAN+rVV10 of a compound of Sb, Te, Hg or Tl can be too wide as well as too narrow.", "With spin–orbit coupling a gap in r²SCAN+rVV10 is usually too narrow, so it needn't be nearer the real one than the gap without."], "structure": {"cell": {"a": 6.146}, "sites": [["Ga", "1a", 0, 0, 0], ["Al", "3c", 0, 0.5, 0.5], ["Sb", "4e", 0.2494, 0.2494, 0.2494]], "relaxed_in": "r²SCAN+rVV10", "starting_structure": "an ordered model of a disordered alloy, made by putting other elements into a structure from the Materials Project or the Crystallography Open Database and relaxing it with the learned potential PET-OMat"}, "values": {"mean_linear_expansion_at_300_K_1e-6_per_K": 5.0, "mean_linear_expansion_by_temperature_1e-6_per_K": {"100 K": 1.6, "200 K": 4.1, "300 K": 5.0, "400 K": 5.3, "500 K": 5.5, "700 K": 5.6, "1000 K": 5.7, "1300 K": 5.7}, "mean_linear_expansion_from_300_to_1000_K_1e-6_per_K": 5.5, "fully_quasi_harmonic_expansion_at_300_K_1e-6_per_K": 5.1, "mean_gruneisen_parameter_at_300_K": 0.64, "mean_frequency_by_third_of_the_modes_cm-1": {"lowest": 69, "middle": 180, "highest": 310}, "gruneisen_parameter_by_third_of_the_modes": {"lowest": -0.5, "middle": 1.2, "highest": 1.3}, "part_of_mean_expansion_by_third_of_the_modes_1e-6_per_K": {"lowest": -1.3, "middle": 3.2, "highest": 3.1}, "thermal_pressure_at_300_K_MPa_per_K": 0.83, "zero_point_swelling_percent_of_volume": 0.37, "volume_at_300_K_Å3_per_atom": 29.19, "density_at_300_K_g_per_cm3": 4.53, "static_bulk_modulus_GPa": 57, "bulk_modulus_at_0_K_GPa": 56, "bulk_modulus_at_300_K_GPa": 56, "heat_capacity_at_constant_pressure_at_300_K_J_per_K_mol_atoms": 23.0, "specific_heat_at_300_K_J_per_g_K": 0.289, "calculated_wavevectors": [{"at": "q = (1/4, 0, 0)", "percent_of_zone": 12.5, "modes_as_cm-1_and_gruneisen_parameter": [[37, 0.1], [37, 0.1], [57, 1.1], [65, -1.4], [65, -1.4], [75, -0.8], [81, -0.9], [81, -0.9], [82, -0.8], [142, 1.2], [149, 1.2], [151, 1.1], [202, 1.52], [202, 1.52], [211, 1.48], [294, 1.6], [295, 1.55], [295, 1.55], [306, 1.32], [306, 1.32], [320, 1.17], [320, 1.17], [321, 1.2], [339, 1.02]]}, {"at": "q = (1/4, 1/4, 0)", "percent_of_zone": 25.0, "modes_as_cm-1_and_gruneisen_parameter": [[39, -0.4], [53, 0.2], [66, -1.3], [71, -0.5], [75, -0.6], [77, -0.7], [82, -0.6], [83, 0.8], [97, -0.3], [136, 1.2], [140, 1.1], [146, 1.2], [201, 1.52], [202, 1.52], [211, 1.42], [294, 1.53], [295, 1.55], [298, 1.52], [306, 1.33], [308, 1.31], [311, 1.3], [318, 1.22], [320, 1.15], [327, 1.09]]}, {"at": "q = (1/2, 1/4, 0)", "percent_of_zone": 25.0, "modes_as_cm-1_and_gruneisen_parameter": [[59, -0.4], [62, -0.4], [68, -0.2], [74, -0.6], [74, -0.2], [78, -0.5], [93, -0.2], [99, -0.2], [112, 1.0], [114, 1.1], [136, 1.2], [139, 1.1], [199, 1.51], [199, 1.52], [212, 1.4], [294, 1.52], [301, 1.39], [302, 1.31], [302, 1.39], [305, 1.44], [306, 1.39], [309, 1.35], [314, 1.25], [325, 1.09]]}, {"at": "q = (1/2, 1/4, 1/4)", "percent_of_zone": 25.0, "modes_as_cm-1_and_gruneisen_parameter": [[52, -1.0], [57, -1.0], [63, -0.3], [66, -0.1], [69, -0.6], [71, -0.7], [84, -0.1], [90, -0.1], [126, 1.0], [129, 0.9], [140, 1.0], [142, 0.9], [201, 1.52], [202, 1.5], [211, 1.4], [297, 1.48], [305, 1.37], [305, 1.36], [306, 1.4], [307, 1.39], [308, 1.3], [309, 1.31], [314, 1.25], [324, 1.12]]}, {"at": "q = (1/2, 1/2, 1/4)", "percent_of_zone": 12.5, "modes_as_cm-1_and_gruneisen_parameter": [[54, -1.1], [54, -1.1], [57, -1.2], [60, -0.9], [64, -0.4], [72, -0.3], [72, -0.3], [72, -0.4], [137, 1.0], [143, 0.8], [143, 0.8], [143, 0.9], [203, 1.5], [203, 1.5], [211, 1.38], [305, 1.36], [306, 1.38], [306, 1.38], [307, 1.36], [307, 1.39], [309, 1.32], [316, 1.24], [316, 1.24], [320, 1.17]]}]}, "ground_state": {"method": "r²SCAN+rVV10", "program": "dft", "energy_above_hull_meV_per_atom": 2, "magnetic_order": "none"}, "notes_on_the_results": {"notes": ["As a check, a set that samples the zone more coarsely (2 special wavevectors, in supercells of up to 32 atoms) gives a mean coefficient of 4.9 × 10⁻⁶/K and a mean Grüneisen parameter of 0.64. Both sets were chosen by the learned potentials PET-OMAD and PET-MAD, which give 3.0 and 3.8 × 10⁻⁶/K for the mean coefficient, on structures that the potentials relaxed and DFT didn't.", "In the coarser set of wavevectors, the Grüneisen parameters of the groups of modes differ by up to 0.03, and their mean frequencies by up to 1%.", "Modes with a negative Grüneisen parameter, which stiffen as the crystal swells, take 1.5 × 10⁻⁶/K from the mean coefficient, which is 23% of what the rest adds. In the coarser set that share is 23%. They lie at 68 cm⁻¹ on average, with 77% of their kinetic energy on Sb.", "In DFT the crystal has no imaginary mode at the wavevectors that were calculated for these numbers, near the volume that zero-point motion gives it. It is stable throughout the zone in the learned potentials PET-OMAD, PET-MAD and PET-OMat, on structures that the potentials relaxed and DFT didn't.", "A separate calculation of its harmonic spectrum, by frozen waves, found no imaginary mode at its own wavevectors."]}, "run_times": {"this_property": ["The learned potential PET-OMAD, relaxation, and quasi-harmonic phonons in supercells (8-atom unit cell): 49 s on 4 vCPUs (AMD EPYC).", "The learned potential PET-MAD, relaxation, and quasi-harmonic phonons in supercells (8-atom unit cell): 1.9 min on 4 vCPUs (AMD EPYC).", "The learned potential PET-OMat, relaxation, and quasi-harmonic phonons in supercells (8-atom unit cell): 52 s on 4 vCPUs (Intel Xeon).", "r²SCAN+rVV10 single point, 8 runs (8 atoms, 256 k-points): 10 to 14 s each on 4 vCPUs (AMD EPYC), summing to 1.7 min.", "r²SCAN+rVV10 single point, 56 runs (32 atoms): from 47 s to 79 s (both of those: 60 k-points) on 16 vCPUs (AMD EPYC), summing to 58 min.", "Together these used 16 vCPU-hours."]}}